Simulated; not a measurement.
{"formula": "NiSi", "space_group": "Pmmn", "property": "optical response and colour of a metal", "method": {"name": "r²SCAN", "program": "dft", "known_error": "In our tests on 21 metals, its reflectance near 633 nm missed the measured one by 4 percentage points in the median, but by 19 to 28 in copper, TiN and AuAl₂, and in an earlier test by 38 in VN."}, "notes": ["The spectrum is that of independent particles, without local fields or spin–orbit coupling. The free electrons' damping isn't calculated, but taken as 0.1 eV. The transitions between bands are smeared by 0.1 eV, and their lifetimes, which would smooth peaks and dips, are left out.", "A reflectance is a flat surface's at normal incidence, and the colour is that of its mirror reflection in daylight. They and ε are means over polarisations. The film is free-standing and has that mean ε, and the sunlight is AM1.5G. The sphere is far smaller than the wavelength, and a value for a range is a mean over photon energy.", "The lowest plasmon is taken as the first energy at which ε₁ rises through zero with an ε₂ under 2, or under 5 if that zero is sharp. The strongest peak of energy loss can lie far higher. Over 8 eV ε₁ often grazes zero, so the plasmon can be many eV wide, and another zero could have counted. Its energy hasn't been tested against measurement.", "The remaining notes are on the crystal's structure and ground state.", "The measured crystal that matches it was made under high pressure, and may be only metastable at normal pressure.", "A real form can lie above another if it is made at high pressure or temperature. DFT can also misrank two forms, as r²SCAN puts rutile above anatase, and hcp Co above bcc."], "structure": {"origin_choice": 2, "cell": {"a": 2.963, "b": 3.272, "c": 4.669}, "sites": [["Ni", "2a", 0.25, 0.25, 0.1569], ["Si", "2a", 0.25, 0.25, 0.6566]], "relaxed_in": "r²SCAN", "starting_structure": "a measured one from the Crystallography Open Database"}, "values": {"unscreened_plasma_energy_of_free_electrons_eV": 5.11, "least_unscreened_plasma_energy_over_polarisations_eV": 4.85, "polarisation_of_plasmon_and_onset": "along c", "lowest_plasmon_eV": 21.47, "interband_onset_eV": null, "reflectance_percent": {"450 nm": 47, "550 nm": 50, "633 nm": 54, "650 nm": 54}, "permittivity_at_633_nm": {"ε1": 1.7, "ε2": 23}, "interband_ε2": {"0.5 eV": 16, "0.75 eV": 21, "1 eV": 21, "1.25 eV": 23, "1.5 eV": 23, "2 eV": 21, "3 eV": 13, "5 eV": 15}, "colour_CIELAB": {"L*": 77, "a*": 0, "b*": 4, "C*": 4}, "sunlight_absorbed_by_an_opaque_piece_percent": 46, "daylight_through_a_10_nm_film_percent": 23, "width_of_hyperbolic_range_eV": 0.0, "absorption_of_a_small_sphere_in_water_um2_per_um3": {"400 to 700 nm": 13, "700 to 1350 nm": 5.6}, "mean_interband_ε2_from_800_to_2500_nm": 21}, "measured": ["Measured on NiSi (Pnma): plasma energy 3.8 eV (Drude fit to optical constants)."], "ground_state": {"method": "r²SCAN", "program": "dft", "energy_above_hull_meV_per_atom": 61, "magnetic_order": "none"}, "notes_on_the_results": {"notes": ["The free electrons' plasma energy is 5.11 eV (5.0 along a, 4.8 along b and 5.5 along c). The plasmon is given for light polarised along c, where the crystal conducts best. That polarisation's ε₁ first rises through zero at 1.15 eV, but with an ε₂ of 11 that is too damped to count as a plasmon. The lowest zero that is sharp, or has little loss, is the plasmon at 21.47 eV.", "Up to 8 eV, the mean ε₂ of the transitions between bands has local peaks of 24 at 1.8 eV and 16 at 4.7 eV. For light polarised along c, the ε₂ of the transitions between bands is already over 1 at 0.3 eV, the lowest energy that is looked at, so no onset is given. A clear window, in which it stays under 1 just above the plasmon, is looked for only where the plasmon lies under 5 eV.", "At 633 nm, by axis, ε is −4.2 + 28i along a, 5.4 + 23i along b and 3.9 + 17i along c. Depending on the polarisation, it reflects 62% along a, 53% along b and 48% along c, a contrast of 14 points.", "The absorption of a small sphere of it in water has no strong, clear peak between 0.5 and 5 eV, but rises to 34 μm² per μm³ by 5 eV. The sphere's plasmon needs ε₁ near −3.5 and a small ε₂.", "From 1.83 eV to 2.97 eV, ε₁ is negative for one polarisation and positive for another, and that is the widest of several such stretches. But to count as hyperbolic it has to be larger in size than ε₂ in both, and no such range is 0.05 eV wide. Within that stretch it comes nearest at 2.52 eV, where ε is −5.3 + 16i along a, 2.3 + 22i along b and 6.8 + 12i along c.", "The remaining notes are on the crystal's structure and ground state.", "The crystal lies 61 meV per atom above another structure of this formula, a measured one (COD 2300558) in space group Pnma."]}, "run_times": {"this_property": ["r²SCAN single point with independent-particle optics (4 atoms, 1,260 k-points, 26 empty bands): 12 min on 4 vCPUs (AMD EPYC)."]}}